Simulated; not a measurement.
{"formula": "Mg14CrZn", "space_group": "P-6m2", "property": "relaxed structure and formation energy", "method": {"name": "r²SCAN", "program": "dft", "known_error": "On magnetic metals in our tests, it missed measured formation enthalpies by 0.08 eV per atom and volumes by 2% on average. Its competing phases and elements may have used any of our builds. Put on one zero, their energies agreed within 0.13 meV per atom in nine of ten, but about one magnetic run in fifty ended in another state."}, "notes": ["A learned potential took the relaxation's first steps, and DFT finished it. No distortion of lower symmetry was looked for, except any that an order of spins or orbitals brings, so the crystal may be unstable against one.", "The hull is built from a list of measured and predicted phases of these elements, in the same method. Most of those were relaxed by a learned potential and then loosely by DFT, which in a few left the potential's cell as it was.", "In our tests the cohesive energies of 22 transition metals missed by 0.4 eV per atom on average, and a compound carries its elements' errors in proportion.", "The states at the Fermi level are averaged over about 0.1 eV.", "A label such as Mg1 counts that element's sites, in the structure's order.", "The relaxed crystal is itself among the listed phases, one from the Materials Project.", "r²SCAN puts the magnetic metals Cr, Fe and Co too low in energy beside many of their compounds, so one that has been made can seem unstable, most of all where that element is among its competing phases. In our tests, the formation energies of CoSb, Co₂P, Zr₂Co, HfCo₂, FeGe, FeSi and Cr₃Si lay about 0.1 to 0.2 eV per atom above measured ones, but those of Pt's alloys with Cr or Fe (CrPt₃, FePt, FePt₃ and Fe₃Pt) lay about as far below.", "r²SCAN can give a metal moments that are too large, or that the real one lacks, and can choose the wrong order."], "caution": "Some of these results are doubtful; see the notes after them.", "structure": {"cell": {"a": 6.26, "c": 10.064}, "sites": [["Mg", "2g", 0, 0, 0.2492], ["Mg", "3j", 0.8327, 0.1673, 0], ["Mg", "3k", 0.8344, 0.1656, 0.5], ["Mg", "6n", 0.4961, 0.5039, 0.252], ["Cr", "1c", "1/3", "2/3", 0], ["Zn", "1d", "1/3", "2/3", 0.5]], "relaxed_in": "r²SCAN", "before_relaxation": {"source": "a calculated one from the Alexandria database", "space_group": "P-6m2", "cell": {"a": 6.248, "c": 10.234}, "sites": [["Mg", "2g", 0, 0, 0.2482], ["Mg", "3j", 0.8329, 0.1671, 0], ["Mg", "3k", 0.8338, 0.1662, 0.5], ["Mg", "6n", 0.4962, 0.5038, 0.2483], ["Cr", "1c", "1/3", "2/3", 0], ["Zn", "1d", "1/3", "2/3", 0.5]]}}, "values": {"formation_energy_eV_per_atom": 0.034, "energy_above_hull_meV_per_atom": 50, "cohesive_energy_eV_per_atom": 1.77, "band_gap_eV": 0.0, "states_at_fermi_level_per_eV_per_atom": 0.36, "unenhanced_sommerfeld_coefficient_mJ_per_K2_per_mol_of_atoms": 0.86, "density_g_per_cm3": 2.22, "volume_Å3_per_atom": 21.35, "magnetic_order": "antiferromagnetic", "kind_of_order_is_decided_in_this_method": true, "net_moment_μB_per_formula_unit": 0.0, "dimensions_of_bonding": 3, "is_polar": false, "nearest_neighbours_Å": {"Mg–Mg": 3.06, "Mg–Zn": 3.06, "Mg–Cr": 3.09}, "neighbours": {"Mg1": "12 Mg (3 at 3.09, 3 at 3.10 and 6 at 3.13 Å) [anticuboctahedron]", "Mg2": "10 Mg at 3.09 to 3.14 Å and 2 Cr at 3.13 Å [anticuboctahedron]", "Mg3": "10 Mg (6 at 3.10, 2 at 3.11 and 2 at 3.15 Å) and 2 Zn at 3.13 Å [anticuboctahedron]", "Mg4": "1 Zn at 3.06 Å, 10 Mg at 3.06 to 3.20 Å and 1 Cr at 3.09 Å [anticuboctahedron]", "Cr": "12 Mg (6 at 3.09 and 6 at 3.13 Å) [anticuboctahedron]", "Zn": "12 Mg (6 at 3.06 and 6 at 3.13 Å) [anticuboctahedron]"}, "lowest_mixture_of_other_formulas": [{"formula": "Mg", "share_of_atoms": 0.844}, {"formula": "MgZn2", "space_group": "P6_3/mmc", "share_of_atoms": 0.094, "formation_energy_eV_per_atom": -0.165, "structure_is_from": "the Materials Project"}, {"formula": "Cr", "share_of_atoms": 0.062}], "energy_above_that_mixture_meV_per_atom": 50}, "notes_on_the_results": {"notes": ["The formation energy is relative to hcp Mg, antiferromagnetic bcc Cr and hcp Zn.", "Another structure of this formula, one from the Materials Project in space group Amm2, lies 1 meV per atom above the crystal, which counts as a tie, and has nearly the same volume.", "In its magnetic order, a distortion strains the crystal by up to 0.2%, which is averaged out in the structure that is given."]}, "run_times": {"relaxation_and_ground_state": ["The learned potential PET-OMat, first guess at the structure, which DFT may not use (16 atoms): 9 s on 4 vCPUs (AMD EPYC).", "r²SCAN single point (16 atoms, 48 k-points, spin-polarised): 33 s on 4 vCPUs (Intel Xeon).", "r²SCAN single point, 9 runs (spin-polarised): from 17 s (16 atoms, 192 k-points, light settings) to 4.1 min (32 atoms, 324 k-points) on 16 vCPUs (Intel Xeon), summing to 11 min.", "r²SCAN relaxation, 5 runs (spin-polarised, 4 steps): from 37 s (16 atoms, 144 k-points) to 3.9 min (32 atoms, 324 k-points) on 16 vCPUs (Intel Xeon), summing to 11 min.", "r²SCAN single point with band energies (32 atoms, 324 k-points, bands at 83 k-points, spin-polarised): 4.5 min on 16 vCPUs (Intel Xeon).", "Together these used 7.0 vCPU-hours."]}}